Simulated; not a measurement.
{"material": "amorphous Al₀.₆Si₀.₄O₁.₀₃N₀.₄₄ on GaN", "family": "amorphous insulators on GaN and silicon carbide", "design": {"channel": "GaN", "host": "Al", "guest": "Si", "share": 0.4, "nitrogen": 0.3}, "what": "one cell of amorphous Al₀.₆Si₀.₄O₁.₀₃N₀.₄₄", "formula": "Al30N22O52Si20", "method": "Quenched from the melt with the learned potential PET-MAD, which also gave the vibrations, and relaxed with its cell in r²SCAN (our DFT code). The gap with vibrations is from one snapshot, so its difference from the gap at rest is noisy. A gap is at Γ. It passes over one filled level for every 20 anions, and up to as many empty ones that are spread over fewer than ten atoms. The optical permittivity is from r²SCAN in VASP.", "check_against_measurements": {"summary": "Barriers for holes were compared with 18 photoemission values from three groups, mostly of simple oxides on GaN. A change of insulator within one group's values was 0.63 eV off, against 1.03 eV for predicting no change, but among the metal oxides alone it was hardly better than predicting no change. Barriers for electrons failed the same check (1.6 eV off, no better than no change), and oxynitrides, the interface's own dipole and the other properties are unchecked.", "properties": {"barrier for holes": {"bar": "missed, with an error in a change of 0.63 eV, where 0.5 was allowed and predicting no change gives 1.03", "least_change_taken_as_resolved": "0.65 eV"}}, "failed": {"barrier for electrons": "an error in a change of 1.63 eV, against a bar of 0.50 and 1.60 for predicting no change"}}, "known_limit": "Against 12 measured cases on GaN and SiC, ten of this method's conduction edges were within about 0.8 eV, as often high as low. MgO's was about 3 eV too low, and that of an oxide of Al and Ti 1.5 eV too high. So a change in the barrier for electrons between insulators was no better than predicting none.", "caveats": ["By our own rule, a cell is partly crystallised if its cations' strongest Bragg peak is over half a perfect crystal's. Glassy ones have 0.15 to 0.4 of it, and some lie between.", "The hybrid's gaps of these glasses can miss those of real films by about 2 eV either way. Silica's is 9.9 eV against a measured 8.9 (Afanas'ev and Stesmans, 2000), and MgO's barriers on GaN are 2.3 eV for holes and 0.1 for electrons, against a measured 1.2 and 2.8 (Supardan and colleagues, 2019)."], "quench_ps": 13.8, "partly_crystallised": false, "density_g_cm3": 2.508, "optical_permittivity_zz": 2.67, "gap_ev": {"r2scan": 3.729, "hse06": 4.671, "dielectric_dependent_pbe0": 6.538, "dielectric_dependent_pbe0_with_vibrations": 6.638}, "cations": {"Al": {"anions_around": 4.167, "median_bond_angstrom": 1.823}, "Si": {"anions_around": 4.0, "median_bond_angstrom": 1.677}}, "largest_force_left_ev_angstrom": 0.016, "structure_from_learned_potential": {"lattice_angstrom": [[11.845, 0.0, 0.0], [0.0, 11.845, 0.0], [0.0, 0.0, 11.845]], "sites_fractional": [["Al", 0.8354, 0.3145, 0.324], ["O", 0.4733, 0.4087, 0.6811], ["O", 0.599, 0.9014, 0.745], ["O", 0.1244, 0.152, 0.8702], ["Si", 0.3011, 0.4445, 0.3756], ["Al", 0.908, 0.6484, 0.072], ["O", 0.2182, 0.2112, 0.645], ["Si", 0.2625, 0.0949, 0.3441], ["Si", 0.6565, 0.2396, 0.9194], ["Al", 0.3147, 0.8273, 0.2525], ["Si", 0.579, 0.0169, 0.0294], ["O", 0.6238, 0.496, 0.2202], ["O", 0.2391, 0.9781, 0.2672], ["O", 0.4112, 0.6704, 0.9884], ["O", 0.3811, 0.1409, 0.2966], ["Al", 0.6678, 0.6564, 0.0048], ["Al", 0.3136, 0.579, 0.1799], ["N", 0.2036, 0.4129, 0.4755], ["Al", 0.0513, 0.0403, 0.7858], ["Si", 0.3629, 0.7271, 0.6612], ["N", 0.8324, 0.2113, 0.5746], ["Si", 0.1175, 0.9293, 0.2229], ["O", 0.1599, 0.2445, 0.0956], ["N", 0.3152, 0.0775, 0.9768], ["N", 0.0368, 0.1393, 0.5086], ["O", 0.2481, 0.5638, 0.3144], ["O", 0.7005, 0.3126, 0.0265], ["Si", 0.1027, 0.6085, 0.0066], ["O", 0.7623, 0.6625, 0.3293], ["N", 0.3704, 0.2581, 0.8521], ["Si", 0.4899, 0.5867, 0.4688], ["N", 0.5631, 0.6922, 0.3926], ["O", 0.7352, 0.0036, 0.6363], ["Al", 0.1749, 0.121, 0.0165], ["O", 0.2547, 0.8398, 0.9231], ["O", 0.4059, 0.6443, 0.5586], ["O", 0.6417, 0.7258, 0.8809], ["N", 0.3811, 0.8535, 0.3827], ["O", 0.8895, 0.184, 0.3036], ["Al", 0.3594, 0.934, 0.5144], ["Si", 0.9604, 0.2613, 0.5414], ["N", 0.9342, 0.369, 0.4417], ["N", 0.7484, 0.4137, 0.6569], ["Si", 0.1626, 0.0985, 0.5727], ["Al", 0.7787, 0.2717, 0.7013], ["Al", 0.7116, 0.6704, 0.4809], ["Si", 0.4153, 0.1779, 0.9658], ["Al", 0.7339, 0.8557, 0.135], ["Al", 0.3175, 0.715, 0.8729], ["Si", 0.9044, 0.6427, 0.3619], ["O", 0.0745, 0.3926, 0.2506], ["O", 0.9224, 0.0547, 0.7186], ["O", 0.3062, 0.8373, 0.6108], ["N", 0.556, 0.1351, 0.9479], ["O", 0.9347, 0.7739, 0.3926], ["Al", 0.1083, 0.6458, 0.267], ["O", 0.2122, 0.3905, 0.7514], ["O", 0.361, 0.8748, 0.1202], ["Al", 0.5772, 0.3942, 0.3241], ["Al", 0.2591, 0.5155, 0.8036], ["O", 0.7778, 0.569, 0.0538], ["N", 0.6185, 0.7411, 0.1322], ["O", 0.7097, 0.7836, 0.5734], ["O", 0.3941, 0.6976, 0.2084], ["Al", 0.4703, 0.7734, 0.0936], ["Al", 0.6357, 0.6449, 0.2533], ["O", 0.2698, 0.6434, 0.7294], ["Al", 0.8056, 0.434, 0.5122], ["Al", 0.1187, 0.8612, 0.9764], ["N", 0.0316, 0.736, 0.9869], ["O", 0.7033, 0.9768, 0.0589], ["O", 0.2869, 0.3567, 0.267], ["O", 0.8385, 0.3961, 0.195], ["Si", 0.4721, 0.1777, 0.2004], ["O", 0.0283, 0.3339, 0.6367], ["Si", 0.4487, 0.5349, 0.9933], ["O", 0.2097, 0.5964, 0.9169], ["Al", 0.6089, 0.4563, 0.6517], ["Al", 0.7841, 0.036, 0.7824], ["N", 0.2663, 0.0546, 0.4827], ["Si", 0.647, 0.8979, 0.6157], ["Si", 0.4567, 0.361, 0.8081], ["O", 0.8393, 0.5816, 0.4866], ["O", 0.8643, 0.9744, 0.4578], ["Al", 0.0088, 0.1161, 0.3498], ["O", 0.6073, 0.5577, 0.5431], ["Al", 0.97, 0.4616, 0.1617], ["Al", 0.1709, 0.3523, 0.6097], ["O", 0.0422, 0.5901, 0.4], ["Al", 0.8668, 0.0609, 0.5734], ["N", 0.4465, 0.4693, 0.3978], ["Al", 0.9047, 0.8444, 0.9277], ["O", 0.1787, 0.6172, 0.1261], ["O", 0.8306, 0.7806, 0.0447], ["N", 0.0052, 0.9695, 0.2903], ["O", 0.3813, 0.4824, 0.0955], ["Al", 0.2287, 0.237, 0.7946], ["O", 0.5827, 0.3404, 0.8512], ["O", 0.7873, 0.8844, 0.2659], ["Al", 0.7171, 0.4373, 0.1042], ["O", 0.5214, 0.0559, 0.152], ["O", 0.7118, 0.3791, 0.3979], ["O", 0.3996, 0.4821, 0.8691], ["N", 0.5065, 0.897, 0.9639], ["Si", 0.1717, 0.2887, 0.2251], ["N", 0.001, 0.515, 0.0219], ["O", 0.125, 0.9692, 0.0848], ["N", 0.9552, 0.6149, 0.2217], ["Al", 0.356, 0.9361, 0.9866], ["O", 0.8037, 0.9138, 0.8564], ["O", 0.1592, 0.7941, 0.2449], ["Al", 0.0654, 0.4425, 0.406], ["O", 0.1443, 0.0136, 0.6771], ["O", 0.0271, 0.9349, 0.8883], ["O", 0.5569, 0.2648, 0.2609], ["N", 0.4371, 0.7527, 0.7805], ["Si", 0.8929, 0.8993, 0.3501], ["O", 0.4182, 0.2417, 0.0897], ["Si", 0.5502, 0.8189, 0.8413], ["Si", 0.5082, 0.822, 0.4215], ["N", 0.1507, 0.1772, 0.3096], ["O", 0.5822, 0.529, 0.9974], ["N", 0.748, 0.1846, 0.8234], ["N", 0.5319, 0.9121, 0.5273]]}, "structure_after_r2scan": {"lattice_angstrom": [[11.926, -0.102, -0.028], [-0.102, 11.736, -0.132], [-0.028, -0.132, 11.88]], "sites_fractional": [["Al", 0.8348, 0.3124, 0.3232], ["O", 0.4748, 0.4055, 0.6796], ["O", 0.604, 0.9021, 0.7515], ["O", 0.1278, 0.1497, 0.8678], ["Si", 0.2999, 0.447, 0.3756], ["Al", 0.9072, 0.647, 0.0715], ["O", 0.2175, 0.211, 0.6431], ["Si", 0.2623, 0.0976, 0.3435], ["Si", 0.6554, 0.2394, 0.9173], ["Al", 0.315, 0.829, 0.2527], ["Si", 0.5792, 0.0182, 0.0303], ["O", 0.6241, 0.4963, 0.2218], ["O", 0.2391, 0.9778, 0.2673], ["O", 0.4105, 0.6713, 0.9871], ["O", 0.3798, 0.1448, 0.2951], ["Al", 0.6656, 0.6539, 0.0054], ["Al", 0.3105, 0.5775, 0.1795], ["N", 0.2033, 0.4152, 0.4753], ["Al", 0.0536, 0.0358, 0.7829], ["Si", 0.3632, 0.7294, 0.6622], ["N", 0.835, 0.2107, 0.5775], ["Si", 0.1177, 0.928, 0.2221], ["O", 0.1586, 0.2451, 0.0943], ["N", 0.3152, 0.0768, 0.9776], ["N", 0.0366, 0.14, 0.5072], ["O", 0.2481, 0.5664, 0.3158], ["O", 0.6987, 0.3126, 0.0265], ["Si", 0.1003, 0.605, 0.0063], ["O", 0.7617, 0.6617, 0.3314], ["N", 0.3717, 0.2553, 0.8505], ["Si", 0.4912, 0.5882, 0.4691], ["N", 0.5633, 0.6935, 0.3933], ["O", 0.7375, 0.0032, 0.6388], ["Al", 0.1761, 0.1209, 0.0142], ["O", 0.255, 0.8383, 0.9251], ["O", 0.4092, 0.6469, 0.5592], ["O", 0.6391, 0.7248, 0.8838], ["N", 0.3846, 0.8571, 0.3821], ["O", 0.8909, 0.1826, 0.3011], ["Al", 0.3583, 0.936, 0.5153], ["Si", 0.9604, 0.2626, 0.5415], ["N", 0.9333, 0.3689, 0.4422], ["N", 0.7473, 0.4149, 0.6557], ["Si", 0.161, 0.0975, 0.5697], ["Al", 0.7771, 0.2731, 0.7012], ["Al", 0.7126, 0.6699, 0.4811], ["Si", 0.4163, 0.1776, 0.965], ["Al", 0.7347, 0.8578, 0.1325], ["Al", 0.3184, 0.715, 0.8727], ["Si", 0.9043, 0.643, 0.362], ["O", 0.0725, 0.3923, 0.2509], ["O", 0.9251, 0.0538, 0.719], ["O", 0.3063, 0.8381, 0.6105], ["N", 0.5552, 0.1337, 0.9466], ["O", 0.9346, 0.7759, 0.3944], ["Al", 0.1072, 0.6442, 0.2672], ["O", 0.2139, 0.388, 0.7514], ["O", 0.3622, 0.8757, 0.1222], ["Al", 0.5785, 0.3957, 0.3256], ["Al", 0.2591, 0.5153, 0.8031], ["O", 0.7749, 0.5684, 0.055], ["N", 0.6185, 0.7422, 0.1331], ["O", 0.7085, 0.7822, 0.5773], ["O", 0.3931, 0.6979, 0.2071], ["Al", 0.4709, 0.7747, 0.0951], ["Al", 0.6363, 0.6474, 0.2537], ["O", 0.2711, 0.6424, 0.7292], ["Al", 0.8065, 0.4349, 0.513], ["Al", 0.1199, 0.8588, 0.9749], ["N", 0.031, 0.7337, 0.9889], ["O", 0.7023, 0.9801, 0.0613], ["O", 0.2845, 0.3596, 0.2647], ["O", 0.8372, 0.3943, 0.1962], ["Si", 0.471, 0.1797, 0.1995], ["O", 0.0306, 0.339, 0.6345], ["Si", 0.4454, 0.5351, 0.9925], ["O", 0.207, 0.5953, 0.916], ["Al", 0.6087, 0.4544, 0.6478], ["Al", 0.788, 0.0363, 0.7841], ["N", 0.2657, 0.056, 0.4807], ["Si", 0.6469, 0.8972, 0.6209], ["Si", 0.4577, 0.3595, 0.8065], ["O", 0.8403, 0.5834, 0.4866], ["O", 0.8632, 0.9757, 0.4567], ["Al", 0.0088, 0.1171, 0.3482], ["O", 0.6075, 0.5567, 0.5412], ["Al", 0.9681, 0.4598, 0.1611], ["Al", 0.1723, 0.3523, 0.6083], ["O", 0.0416, 0.592, 0.3997], ["Al", 0.8684, 0.0599, 0.5752], ["N", 0.4454, 0.4696, 0.3969], ["Al", 0.9068, 0.8434, 0.9283], ["O", 0.1759, 0.6118, 0.1266], ["O", 0.8316, 0.781, 0.0436], ["N", 0.0065, 0.968, 0.29], ["O", 0.3749, 0.4818, 0.0909], ["Al", 0.2301, 0.2357, 0.7927], ["O", 0.5823, 0.3396, 0.85], ["O", 0.79, 0.8835, 0.2635], ["Al", 0.717, 0.4363, 0.1078], ["O", 0.5204, 0.0578, 0.1514], ["O", 0.7129, 0.3781, 0.398], ["O", 0.3992, 0.4822, 0.8662], ["N", 0.5064, 0.8963, 0.9675], ["Si", 0.1693, 0.2892, 0.2245], ["N", 0.9966, 0.5122, 0.022], ["O", 0.1252, 0.9682, 0.0849], ["N", 0.9534, 0.6145, 0.222], ["Al", 0.3567, 0.9357, 0.9901], ["O", 0.8088, 0.9162, 0.8597], ["O", 0.1588, 0.7926, 0.244], ["Al", 0.0648, 0.444, 0.4075], ["O", 0.1428, 0.0108, 0.6714], ["O", 0.031, 0.9298, 0.8846], ["O", 0.5585, 0.2649, 0.2618], ["N", 0.4362, 0.7566, 0.7815], ["Si", 0.8937, 0.8995, 0.3493], ["O", 0.4207, 0.2441, 0.0892], ["Si", 0.5508, 0.8193, 0.8445], ["Si", 0.5081, 0.823, 0.4256], ["N", 0.1508, 0.1776, 0.3083], ["O", 0.5773, 0.5279, 0.999], ["N", 0.7474, 0.1859, 0.822], ["N", 0.5319, 0.912, 0.5341]]}, "run_times": ["r²SCAN and HSE06 on the channel's crystal in our DFT code (4 atoms): 11 s on 16 vCPUs (Intel Xeon).", "melt, quench and vibrations of the glass with PET-MAD, 6 runs (124 atoms): 3,126 to 3,215 s each on 4 vCPUs (AMD EPYC).", "r²SCAN relaxation of the glass in our DFT code, 6 runs (124 atoms): 217 to 723 s each on 16 vCPUs (AMD EPYC).", "levels of the glass in our DFT code, once with HSE06 and twice with dielectric-dependent PBE0, 6 runs (124 atoms): 172 to 326 s each on 16 vCPUs (AMD EPYC, Intel Xeon).", "melt and quench of the insulator on the channel with PET-MAD, 10 runs (312 atoms): 786 to 1,884 s each on 16 vCPUs (AMD EPYC, Intel Xeon).", "r²SCAN relaxation of the stack in our DFT code, 10 runs (402 atoms): 315 to 1,106 s each on 16 vCPUs (AMD EPYC, Intel Xeon)."]}